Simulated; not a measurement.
{"formula": "Hf4PtN2", "space_group": "Cmcm", "property": "plasma frequency and Fermi velocity", "method": {"name": "r²SCAN", "program": "The DFT code and BoltzTraP2 26.3.1", "known_error": "In our tests on 28 metals, its plasma frequencies missed the measured ones by 13% in the median and were mostly too high, most of all in the magnets Fe and FeSn, at 1.7 and 2.6 times the measured."}, "notes": ["BoltzTraP2 interpolated the bands from 190 irreducible k-points. The sums over the Fermi surface are at 300 K, without spin–orbit coupling. The plasma frequency is Drude's, unscreened. All electrons are taken to have one mean free path λ, which isn't calculated. Correlations that make electrons heavier are left out."], "values": {"plasma_frequency_eV": 3.61, "rms_fermi_velocity_1e5_m_per_s": 4.22, "resistivity_times_mean_free_path_1e-16_ohm_m2": 16.8, "lowest_plasma_frequency_eV": 2.37, "highest_plasma_frequency_eV": 4.63, "resistivity_times_mean_free_path_along_best_axis_1e-16_ohm_m2": 10.5, "resistivity_times_mean_free_path_along_worst_axis_1e-16_ohm_m2": 35.0}, "structure": {"cell": {"a": 3.307, "b": 11.055, "c": 11.623}, "sites": [["Hf", "4a", 0, 0, 0], ["Hf", "4c", 0, 0.4215, 0.25], ["Hf", "8f", 0, 0.2649, 0.6076], ["Pt", "4c", 0, 0.1106, 0.25], ["N", "8f", 0, 0.3666, 0.0594]], "relaxed_in": "r²SCAN", "starting_structure": "a calculated one from the Alexandria database"}, "ground_state": {"method": "r²SCAN", "program": "dft", "energy_above_hull_meV_per_atom": 34, "magnetic_order": "none"}, "notes_on_the_results": {"notes": ["The plasma frequency is 4.63 eV along a, 3.47 along b and 2.37 along c, with a root mean square of 3.61. On their own k-mesh, these sums have 0.42 states per eV and atom at the Fermi level.", "The resistivity times λ is 10.5 × 10⁻¹⁶ Ω m² along a, 18.3 along b and 35.0 along c, with a harmonic mean of 16.8."]}, "run_times": {"this_property": ["r²SCAN single point with band energies, 3 runs (14 atoms, 240 k-points): from 26 s (bands at 190 k-points) to 32 s (bands at 320 k-points) on 16 vCPUs (Intel Xeon), summing to 87 s.", "BoltzTraP2, band interpolation and Boltzmann transport, 2 runs (14 atoms, 8 bands): 4 s (90 irreducible k-points) and 4 s (190 irreducible k-points) on 4 vCPUs (AMD EPYC).", "Together these used 24 vCPU-minutes."]}}